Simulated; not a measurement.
{"formula": "C5H6NO3P", "space_group": "Pna2_1", "property": "relaxed structure and formation energy", "method": {"name": "r²SCAN+rVV10", "program": "dft", "known_error": "On molecular and organic crystals with hydrogen in our tests, none with a Hubbard U, it put 14 formation energies 0.1 eV per atom below their measured enthalpies, and made volumes 5% too small, on average. Its competing phases and elements may have used any of our builds. Put on one zero, their energies agreed within 0.13 meV per atom in nine of ten, but about one magnetic run in fifty ended in another state."}, "notes": ["The hull is built from a list of measured and predicted phases of these elements, in the same method. Most of those were relaxed by a learned potential and then loosely by DFT, which in a few left the potential's cell as it was.", "The formation energy leaves out zero-point energy, which matters with so much hydrogen, and in our tests those of compounds rich in N–H bonds lay 0.06 to 0.19 eV per atom below their measured enthalpies.", "The cohesive energy is relative to free atoms, and not to free molecules.", "An organic compound can lie far above the hull and still keep, since its bonds change only over high barriers.", "The groups are judged by their atoms' distances, and leave out bonds to metals.", "A label such as C1 counts that element's sites, in the structure's order.", "The formation energy is relative to graphite, H₂ molecules, black P (measured enthalpies usually start from red P or else from white P, which lies higher), O₂ molecules and N₂ molecules.", "Our list of phases has no other structure of this formula, so none was compared.", "In a crystal of molecules, the gap in r²SCAN+rVV10 was typically 35 to 45% narrower than by G₀W₀ in our tests."], "structure": {"cell": {"a": 7.343, "b": 10.804, "c": 7.684}, "sites": [["C", "4a", 0.1101, 0.2547, 0], ["C", "4a", 0.1427, 0.377, 0.0428], ["C", "4a", 0.2015, 0.1904, 0.2783], ["C", "4a", 0.2059, 0.4054, 0.2083], ["C", "4a", 0.2363, 0.311, 0.3294], ["H", "4a", 0.0204, 0.3519, 0.6329], ["H", "4a", 0.0594, 0.2253, 0.8742], ["H", "4a", 0.1058, 0.0709, 0.0851], ["H", "4a", 0.1171, 0.4478, 0.9468], ["H", "4a", 0.2153, 0.1124, 0.3653], ["H", "4a", 0.2328, 0.5013, 0.2418], ["P", "4a", 0.1925, 0.845, 0.0509], ["O", "4a", 0.0466, 0.9427, 0.0435], ["O", "4a", 0.1333, 0.4079, 0.6323], ["O", "4a", 0.149, 0.7242, 0.1387], ["N", "4a", 0.1399, 0.1658, 0.1179]], "relaxed_in": "r²SCAN+rVV10", "before_relaxation": {"source": "a measured one from the Crystallography Open Database", "space_group": "Pna2_1", "cell": {"a": 7.546, "b": 10.948, "c": 7.804}, "sites": [["C", "4a", 0.1176, 0.2495, 0], ["C", "4a", 0.1463, 0.3702, 0.0412], ["C", "4a", 0.1982, 0.1893, 0.2756], ["C", "4a", 0.2042, 0.4001, 0.203], ["C", "4a", 0.2305, 0.3081, 0.3242], ["H", "4a", 0.016, 0.3492, 0.6127], ["H", "4a", 0.0808, 0.2285, 0.8902], ["H", "4a", 0.118, 0.0696, 0.0967], ["H", "4a", 0.1267, 0.4311, 0.9602], ["H", "4a", 0.2153, 0.1265, 0.3542], ["H", "4a", 0.2258, 0.4812, 0.2316], ["P", "4a", 0.203, 0.8434, 0.043], ["O", "4a", 0.066, 0.9429, 0.0352], ["O", "4a", 0.1264, 0.4, 0.6245], ["O", "4a", 0.1525, 0.7262, 0.1285], ["N", "4a", 0.1426, 0.1627, 0.1172]]}}, "values": {"formation_energy_eV_per_atom": -0.605, "energy_above_hull_meV_per_atom": 186, "cohesive_energy_eV_per_atom": 4.95, "band_gap_eV": 3.52, "gap_is_direct": false, "least_direct_gap_eV": 3.54, "density_g_per_cm3": 1.73, "volume_Å3_per_atom": 9.52, "magnetic_order": "none", "covalent_groups_of_non_metals_per_formula_unit": {"C5H6NO3P": 1}, "dimensions_of_bonding": 0, "is_polar": true, "nearest_neighbours_Å": {"H–O": 1.03, "C–H": 1.08, "H–N": 1.08, "C–C": 1.38, "P–O": 1.5}, "neighbours": {"C1 and C3": "1 H at 1.08 Å, 1 N at 1.34 Å and 1 C at 1.38 Å (N–C–C 120 to 121°)", "C2 and C4": "1 H at 1.08 to 1.09 Å and 2 C at 1.38 to 1.40 Å (C–C–C 119 to 120°)", "C5": "2 C at 1.38 and 1.40 Å (118° apart) and 1 P at 1.82 Å", "H1": "1 O at 1.03 Å, facing 1 O at 1.49 Å (O–H···O 177°)", "H2, H4, H5 and H6": "1 C at 1.08 to 1.09 Å", "H3": "1 N at 1.08 Å, facing 1 O at 1.49 Å (N–H···O 176°)", "P": "3 O (2 at 1.50 and 1 at 1.58 Å) and 1 C at 1.82 Å", "O1 and O3": "1 H at 1.49 Å (bonded to another atom) and 1 P at 1.50 Å", "O2": "1 H at 1.03 Å and 1 P at 1.58 Å", "N": "1 H at 1.08 Å and 2 C at 1.34 Å (C–N–C 122°)"}, "lowest_mixture_of_other_formulas": [{"formula": "(NH4)4P4O12", "space_group": "Cmce", "share_of_atoms": 0.562, "formation_energy_eV_per_atom": -1.334, "structure_is_from": "the Materials Project"}, {"formula": "C", "share_of_atoms": 0.281}, {"formula": "CH4", "space_group": "I-43m", "share_of_atoms": 0.156, "formation_energy_eV_per_atom": -0.258, "structure_is_from": "the Materials Project"}], "energy_above_that_mixture_meV_per_atom": 186}, "measured": ["Measured at 295 K: a = 7.546 Å, b = 10.948 Å and c = 7.804 Å (Zon et al., CrystEngComm, 2011; COD 7215310). The relaxed volume is 5.5% smaller. In the measured cell, the relaxed fractional coordinates put every atom but H within 0.15 Å of its measured place, and every H within 0.25 Å. A measured place of H is often rough, above all where it was found with X-rays, which hardly see H and put it too near the atom that it is bonded to.", "Measured: volume 10.07 Å³/atom (295 K, diffraction)."], "notes_on_the_results": {"notes": ["DFT reaches this structure both by itself and after a learned potential has taken the relaxation's first steps. No distortion of lower symmetry was looked for, except any that an order of spins or orbitals brings, so the crystal may be unstable against one.", "Its volume ends 5% smaller than in the measured structure from which it began. The calculation leaves out thermal and zero-point expansion.", "The strongest bonds, judged by their lengths, form separate C₅H₆PO₃N groups, and the shortest contact between those is H–O at 1.49 Å. Between atoms other than H it is O–O at 2.52 Å.", "The relaxed crystal is itself among the listed phases, and the Materials Project or the COD lists a sample in its space group.", "No moments survive from a start with parallel spins.", "The band gap is indirect, from the zone-boundary point k = (0, 0.5, 0) to Γ. At their nearest, the two edges' k-points lie 0.29 Å⁻¹ apart. The least direct gap lies at Γ. Here k is in the reciprocal axes of the conventional cell."]}, "run_times": {"relaxation_and_ground_state": ["The learned potential PET-MAD, first guess at the structure, which DFT may not use (64 atoms): 44 s on 4 vCPUs (AMD EPYC).", "r²SCAN+rVV10 single point, 2 runs (64 atoms, 3×3×3 k-mesh, spin-polarised): 16 to 25 s each on 16 vCPUs.", "r²SCAN+rVV10 relaxation, 4 runs (64 atoms): from 15 s (12 k-points, 9 steps) to 34 s (72 k-points, 2 steps) on 16 vCPUs, summing to 95 s.", "r²SCAN+rVV10 single point with band energies, 2 runs (64 atoms, 3×3×3 k-mesh): 13 s (bands at 15 k-points) and 21 s (bands at 43 k-points) on 16 vCPUs (AMD EPYC).", "Together these used 48 vCPU-minutes."]}}